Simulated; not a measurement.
{"formula": "YbSe2", "space_group": "P4/nmm", "property": "surface energy and work function", "of": {"face": "(1 0 0)", "termination": "YbSe2, with YbSe2 at 1.98 Å beneath it as cut"}, "method": {"name": "r²SCAN on a slab", "program": "dft", "known_error": "In our r²SCAN tests on four faces of Fe and Ni, work functions were 0.25 to 1.0 eV too low, and Fe's mean surface energy matched measurement; other magnets' are untested."}, "notes": ["The slab was started in the crystal's magnetic order, and no other was tried at the face.", "Its f electrons can settle in other orbitals than the crystal's, which isn't checked directly. In our tests that moved a metal's surface energy by about 0.1 J/m², and made an oxide's far too high.", "The surface stress is rough: in our test on one face of a metal, it went from 0.8 to 1.9 N/m with the mesh and the thickness.", "The moments are sizes, for each element's outermost atoms, however deep those lie. Each is within a sphere whose radius is about 0.4 of its atom's shortest bond, so a change in that bond at the face changes the value by that alone.", "The cut breaks 17.4 Yb–Se (2.89 to 3.18 Å) and 5.8 Se–Se (2.81 Å) bonds per nm², for the two new faces together.", "The slab is bare and stoichiometric. A learned potential (PET-OMat) chose its cut and starting positions, from which r²SCAN relaxed it, with its middle held. A reconstruction may have been missed, and no other thickness was tried.", "The values leave out spin–orbit coupling.", "The remaining notes are on the crystal's structure and ground state.", "r²SCAN binds trivalent Yb too weakly, by about 0.6 eV for each Yb atom beyond its usual error, and divalent YbCl₂ by 0.4, in our tests against measurement. It also puts Yb's filled 4f levels too high, which narrows the gap of a compound of divalent Yb or closes it.", "r²SCAN can give a metal moments that are too large, or that the real one lacks, and can choose the wrong order."], "caution": "Some of these results are doubtful; see the notes after them.", "values": {"surface_energy_J_per_m2": 0.86, "work_function_eV": 5.07, "tensile_surface_stress_averaged_over_directions_N_per_m": 0.7, "outer_atoms_move_out_from_slab_middle_A": {"Yb": -0.3, "Se": {"least": -0.02, "greatest": 0.11}}, "moment_within_spheres_of_topmost_atoms_μB": {"Yb": 0.44}, "their_moment_within_spheres_in_the_crystal_μB": {"Yb": 0.53}}, "structure": {"origin_choice": 2, "cell": {"a": 3.977, "c": 8.625}, "sites": [["Yb", "2c", 0.25, 0.25, 0.2897], ["Se", "2a", 0.75, 0.25, 0], ["Se", "2c", 0.25, 0.25, 0.6331]], "relaxed_in": "r²SCAN", "starting_structure": "a calculated one from the Materials Project", "slab": {"atoms": 18, "thickness_A": 11.9, "surface_cell": {"a": 3.99, "b": 8.63, "gamma": 90.0}}}, "ground_state": {"method": "r²SCAN", "program": "dft", "energy_above_hull_meV_per_atom": 40, "magnetic_order": "ferromagnetic", "kind_of_order_is_decided_in_this_method": false}, "notes_on_the_results": {"notes": ["Relaxed in a learned potential, the crystal itself gains a little by distorting, which may have lowered this surface energy by up to 0.04 J/m².", "Another cut of this face gives 0.72 J/m².", "The remaining notes are on the crystal's structure and ground state.", "Learned potentials relaxed some other structures of this formula and put them higher, and DFT didn't calculate them, so one may still be lower.", "A distortion to a lower symmetry strains the crystal by up to 0.4%, which is averaged out in the structure that is given.", "With an open 4f shell on Yb, the crystal may really have a gap: in our tests r²SCAN left none in NaYbS₂, to which HSE06 gave 2.2 eV.", "Spin–orbit coupling takes the ground state's density of states at the Fermi level from 1.48 to 2.84 per eV per atom. So large a change may come from a sharp peak, and is then unreliable.", "Spin–orbit coupling takes the ground state's largest spin moment from 0.53 to 0.34 μB."]}, "run_times": {"this_property": ["The learned potential PET-OMat, first guess at the structure, which DFT may not use (6 atoms): 9 s on 4 vCPUs (Intel Xeon).", "The learned potential PET-OMat, screening and relaxations of candidate slabs, 3 runs (at most 96 atoms): from 27 s (1 face) to 3.3 min (13 faces) on 16 vCPUs (AMD EPYC), summing to 4.5 min.", "r²SCAN relaxation in a fixed cell, 4 runs (spin-polarised, cell with vacuum): from 36 s (12 atoms, 100 k-points, 4 steps) to 13 min (36 atoms, 20 k-points, 18 steps) on 16 vCPUs (AMD EPYC), summing to 18 min.", "r²SCAN single point, 8 runs (spin-polarised): from 27 s (6 atoms, 1,666 k-points) to 3.3 min (36 atoms, 42 k-points, cell with vacuum) on 16 vCPUs (AMD EPYC), summing to 11 min.", "Together these used 9.1 vCPU-hours.", "These runs were for 4 cuts of its faces together."]}}